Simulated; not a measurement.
{"formula": "Li6Sn2O7", "space_group": "P-1", "property": "relaxed structure and formation energy", "method": {"name": "r²SCAN", "program": "dft", "known_error": "On oxides and halides in our tests, it missed measured formation enthalpies by 0.07 eV per atom and volumes by 1% on average. Its competing phases and elements may have used any of our builds. Put on one zero, their energies agreed within 0.13 meV per atom in nine of ten, but about one magnetic run in fifty ended in another state."}, "notes": ["A learned potential took the relaxation's first steps, and DFT finished it. No distortion of lower symmetry was looked for, except any that an order of spins or orbitals brings, so the crystal may be unstable against one.", "The values with spin–orbit coupling rest on a further run, with no atom moved. All the others leave it out.", "The hull is built from a list of measured and predicted phases of these elements, in the same method. Most of those were relaxed by a learned potential and then loosely by DFT, which in a few left the potential's cell as it was.", "A label such as Li1 counts that element's sites, in the structure's order.", "The formation energy is relative to bcc Li, grey Sn and O₂ molecules.", "Our list of phases has no other structure of this formula, so none was compared.", "The gap in r²SCAN is typically 20 to 30% too narrow, by our tests."], "values": {"formation_energy_eV_per_atom": -2.04, "energy_above_hull_meV_per_atom": 11, "cohesive_energy_eV_per_atom": 4.43, "band_gap_eV": 3.58, "gap_is_direct": false, "least_direct_gap_eV": 3.61, "density_g_per_cm3": 4.23, "volume_Å3_per_atom": 10.22, "magnetic_order": "none", "formation_energy_with_spin_orbit_eV_per_atom": -2.037, "band_gap_with_spin_orbit_eV": 3.59, "least_direct_gap_with_spin_orbit_eV": 3.61, "dimensions_of_bonding": 3, "is_polar": false, "nearest_neighbours_Å": {"Li–O": 1.92, "Sn–O": 2.0}, "neighbours": {"Li1 and Li3": "5 O at 1.93 to 2.25 Å [LiO₅ square pyramid]", "Li2": "5 O (3 at 1.92 to 1.96 and 2 at 2.31 to 2.38 Å) [LiO₅ square pyramid]", "Sn": "6 O at 2.00 to 2.16 Å [SnO₆ octahedron, angles 84 to 94°]", "O1": "2 Sn at 2.03 Å (180° apart) and 4 Li (2 at 2.24 and 2 at 2.38 Å)", "O2": "5 Li at 1.92 to 2.25 Å and 1 Sn at 2.00 Å", "O3": "4 Li (1 at 1.96, 1 at 2.03 and 2 at 2.14 Å) and 2 Sn at 2.06 and 2.16 Å", "O4": "4 Li at 2.07 to 2.31 Å and 2 Sn at 2.07 and 2.11 Å"}, "shortest_distances_of_other_pairs_Å": {"Li–Li": 2.52, "Li–Sn": 2.85, "Sn–Sn": 3.1}, "lowest_mixture_of_other_formulas": [{"formula": "Li2SnO3", "space_group": "C2/c", "share_of_atoms": 0.667, "formation_energy_eV_per_atom": -2.061}, {"formula": "Li8SnO6", "space_group": "R-3", "share_of_atoms": 0.333, "formation_energy_eV_per_atom": -2.032, "structure_is_from": "the Materials Project"}], "energy_above_that_mixture_meV_per_atom": 11}, "structure": {"cell": {"a": 5.234, "b": 5.254, "c": 5.957, "alpha": 72.48, "beta": 88.84, "gamma": 79.25}, "sites": [["Li", "2i", 0.1296, 0.2831, 0.1698], ["Li", "2i", 0.1327, 0.3317, 0.6742], ["Li", "2i", 0.4344, 0.7368, 0.5604], ["Sn", "2i", 0.357, 0.7554, 0.0689], ["O", "1a", 0, 0, 0], ["O", "2i", 0.2382, 0.5153, 0.3659], ["O", "2i", 0.2702, 0.5155, 0.8743], ["O", "2i", 0.4956, -0.0002, 0.2353]], "relaxed_in": "r²SCAN", "before_relaxation": {"source": "a calculated one from the Open Quantum Materials Database", "space_group": "P-1", "cell": {"a": 5.244, "b": 5.26, "c": 5.955, "alpha": 72.97, "beta": 89.25, "gamma": 79.35}, "sites": [["Li", "2i", 0.1288, 0.283, 0.1719], ["Li", "2i", 0.1342, 0.3211, 0.6753], ["Li", "2i", 0.4269, 0.7346, 0.5599], ["Sn", "2i", 0.3581, 0.755, 0.07], ["O", "1a", 0, 0, 0], ["O", "2i", 0.2384, 0.5192, 0.3693], ["O", "2i", 0.2667, 0.5157, 0.8726], ["O", "2i", 0.4992, 0.0016, 0.2391]]}}, "notes_on_the_results": {"notes": ["Through its 5 O, Li1 shares edges with 4 Li and 4 Sn, and corners with 8 Li (Li–O–Li 101 to 180°) and 1 Sn. Through their 5 O, Li2 and Li3 each share edges with 5 Li and 3 Sn, and corners with 7 Li (Li–O–Li 101 to 180°) and 2 Sn. Through its 6 O, Sn shares edges with 10 Li and 2 Sn, and corners with 5 Li and 1 Sn (Sn–O–Sn 180°).", "The relaxed crystal is itself among the listed phases, one from OQMD.", "No moments survive from a start with parallel spins.", "The band gap is indirect, from the zone-boundary point k = (0.5, 0, −0.5) to Γ. The least direct gap lies at Γ. Here k is in the reciprocal axes of the conventional cell."]}, "run_times": {"relaxation_and_ground_state": ["The learned potential PET-MAD, first guess at the structure, which DFT may not use (15 atoms): 20 s on 4 vCPUs (AMD EPYC).", "r²SCAN single point (15 atoms, 72 k-points, spin-polarised): 5 s on 16 vCPUs (AMD EPYC).", "r²SCAN single point (15 atoms, 280 k-points): 3 s on one H100 GPU.", "r²SCAN single point (15 atoms, 48 k-points): 4 s on 4 vCPUs (AMD EPYC 9R45).", "r²SCAN relaxation (15 atoms, 72 k-points, 5 steps): 7 s on 16 vCPUs (AMD EPYC).", "r²SCAN single point with band energies (15 atoms, 72 k-points, bands at 196 k-points): 6 s on 16 vCPUs (AMD EPYC).", "r²SCAN single point with band energies (15 atoms, 72 k-points, bands at 14 k-points): 9 s on 4 vCPUs (Intel Xeon 6975P-C).", "r²SCAN+SOC single point with band energies (15 atoms, 48 k-points, bands at 13 k-points): 10 s on 16 vCPUs (AMD EPYC).", "Together these used 9.7 vCPU-minutes and 3 s of an H100."]}}